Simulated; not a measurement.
{"formula": "Zr5PdZn4", "space_group": "P4/mmm", "property": "magnetic moments under pressure", "method": {"name": "r²SCAN, from cells of slightly less and more volume with the shape and atoms relaxed, at 0 K", "program": "dft", "known_error": "In our tests of r²SCAN on three strongly magnetic metals, the net moment's fall with pressure was within 12% of the measured one in two of them, but three times too small in YFe₂, and in 29 crystals whose d ln m/d ln V was 1 or more, another meta-GGA found no magnetic order in half, and typically differed by a factor of two in the rest."}, "caution": "The crystal's structure or ground state is in some doubt; see the notes after the results.", "values": {"log_moment_slope_with_log_volume": 3.62, "hydrostatic_bulk_modulus_GPa": 118}, "structure": {"cell": {"a": 3.325, "c": 16.648}, "sites": [["Zr", "1a", 0, 0, 0], ["Zr", "2g", 0, 0, 0.1994], ["Zr", "2g", 0, 0, 0.3992], ["Pd", "1d", 0.5, 0.5, 0.5], ["Zn", "2h", 0.5, 0.5, 0.0997], ["Zn", "2h", 0.5, 0.5, 0.2989]], "relaxed_in": "r²SCAN", "starting_structure": "a calculated one from the Alexandria database"}, "ground_state": {"method": "r²SCAN", "program": "dft", "energy_above_hull_meV_per_atom": 27, "magnetic_order": "ferromagnetic", "kind_of_order_is_decided_in_this_method": false}, "notes_on_the_results": {"notes": ["With 2% less and more volume (steps of 0.02 in ln V), and the shape and atoms relaxed, in the same magnetic order, the pressure changes by +2.46 and −2.27 GPa, which is a bulk modulus of 118 GPa. Each 1% of volume changes a by 0.34% and c by 0.33%.", "The integral of the spin density's size, which is 0.10 μB per atom, changes by −8.03% when squeezed and by +6.47% when stretched, so d ln m/d ln V is 3.62. The net moment changes by −0.061 and +0.047 μB per formula unit.", "The remaining notes are on the crystal's structure and ground state.", "The magnetic order is undecided, since the lowest states are too close to rank with confidence. DFT often gives a metal weak moments that the real one lacks, so this one's may not be real."]}, "run_times": {"this_property": ["r²SCAN relaxation in a fixed cell, 5 runs (10 atoms, 484 k-points, spin-polarised): from 17 s (1 step) to 34 s (3 steps) on 16 vCPUs (AMD EPYC), summing to 2.1 min."]}}